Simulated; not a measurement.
{"step": "Si3H8* → SiH3SiHSiH3* + H*", "covered_by": "tmm*, 2 in the cell, or 2.1 a nm²", "abbreviations": {"tmm": "trimethylenemethane, C4H6"}, "face": "CsCl-type RuSi(110)", "about": "Part of a network of reactions for the thermal atomic layer deposition of RuSi on itself. The slab was cut from the crystal at rev-vdW-DF2's lattice (a = 2.931 Å), and is 6.3 Å thick, with its lowest 50% of atoms held and Ru and Si outermost. In rev-vdW-DF2 it had the lowest surface energy of 8 endings of 5 low-index faces that aren't polar, each in its smallest cell, at chemical potentials midway between those of the film's equilibria with its two neighbouring solids. In rev-vdW-DF2's tests of this slab with Cl, CO and an adatom, a finer k-mesh than the energies' moved an energy of adsorption by up to 0.03 eV (1.5%), a wider cell (where the site was the same) by 0.02 eV (1.1%), and more held layers by 0.04 eV (2.2%), where the percentages are of those energies' mean size. The film is taken to be this form of the crystal, though it may grow in another, or be amorphous.", "method": "Plane-wave PAW DFT in our DFT code. rev-vdW-DF2 made the structures and vibrations, from starts that learned potentials proposed, and r²SCAN+rVV10, optB88-vdW and RPBE are single points on those structures. optB88-vdW is close kin to rev-vdW-DF2, so their agreement shows little. RPBE has no dispersion, so it binds large fragments too weakly, to the slab and to each other. A star marks what is adsorbed. Energies are electronic, with no zero-point energy unless they say so. PET-MAD ran with D3 dispersion. The slab is Ru32Si32, with its lowest 32 atoms held, in a cell of 0.97 nm² by 25 Å, with a dipole correction. Its k-mesh is 2×2 shifted for structures and 3×3 for energies, which are extrapolated from a Gaussian smearing of 0.2 eV. Each energy had a search for lower electronic states. rev-vdW-DF2's also tested for a magnet, and the other methods have spin only where it found one. In a bond or a structure the slab's atoms are marked (s) and the layer's (l), and z is from the slab's highest atom under the layer alone. Atoms count as bonded within 1.22 times the sum of their covalent radii plus 0.1 Å, and hollows of different stacking aren't told apart. Wavenumbers are with the slab held still, so by the reduced mass the stretch of a bond to one of its atoms is too low, by up to about half where that atom is much the lighter. The layer is held still too, so the stretch of a heavy atom's bond to one of its light atoms can be several times too low. The layer's copies are spectators, and whatever the equation names is added to them. Every structure has that same count, which stay whole on the slab but are arranged anew, and its energy is taken against the layer alone, as its own search arranged it, which needn't be the lowest way. What is added can squeeze the spectators into the rest of a small cell, which can cost more than on a wide face at this coverage. Only a metal atom that is added, bare or in a complex, may bond to spectators, and not if one of its ligands is their like. Any other bond to one counts as another species, and so as another step. Whether such a layer would form, or last at a process's temperature, isn't tested here. Each reactant and product is at its lowest found, in a cell of its own with the whole layer. But Si3H8* was sought by landing the free molecule, so a lower form may lie behind a barrier. A path may pass through such a form, and the values still count from the given one.", "the_layer_alone_in_rev-vdW-DF2": {"copies_by_their_bonds": {"C to 1 Ru (×2); C to 1 Si": 2}}, "search": "The learned potential PET-MAD began 18 scans and 40 guesses with the bonds half made, tried tops in 80 further arrangements of the spectators, and refined the lowest. A further search put DFT's top on the clean face among the spectators. Another search began from a low pose of Si3H8* that DFT had relaxed, and DFT also tried pulling that apart. DFT tried only the lowest few paths, and a lower one may exist. Moves between sites, of the spectators too, are taken to be faster than the step.", "known_errors": ["Against 15 barriers of small molecules on Ru, Rh, Ir and NiAl, derived from measurements (three are those of functionals that match molecular beams, one of them RPBE), the mean absolute error was 0.41 eV (46% of the mean size) in rev-vdW-DF2, 0.50 (55%) in r²SCAN+rVV10, 0.35 (39%) in optB88-vdW and 0.16 (18%) in RPBE. On average rev-vdW-DF2 put the 7 from the gas 0.56 eV (77%) too low, the 5 splittings on the surface 0.29 eV (31%) too low and the 3 recombinations 0.28 eV (22%) too high. In rev-vdW-DF2, 29 differences between them of over 0.2 eV (0.87 on average) were 58% off, and 86% had the right sign. So rev-vdW-DF2 missed our pass mark (0.2 eV and 25%, with differences under 50% off and 85% right in sign). RPBE met it. Trends between faces are barely tested. No measured case had a halogen, a precursor or a large ligand, or was on Mo or a silicide.", "That check is of clean faces. Among spectators only two values were checked, water's binding among O on Ru and CO's barrier to burning among O on Rh (with 0.44 of a layer, against the measured 0.5), and the mean absolute error was 0.18 eV (20% of the mean size) in rev-vdW-DF2, 0.33 (37%) in r²SCAN+rVV10, 0.18 (21%) in optB88-vdW and 0.27 (30%) in RPBE. These are too few for a pass.", "A lower arrangement may exist. A fragment that is no step's reactant has seldom had such a start.", "Of 161 random states and tops on covered faces, a search twice as long from another seed found one lower by over 0.1 eV for 29 (18%), by 1.12 eV at most, and only a higher one for 25. It found one for 1 of the 2 that had none.", "In 14 random cases with no spin in the narrower cells, VASP's r²SCAN+rVV10 gave the saddles' heights over their two ends within 0.008 eV of this program's on average (1.0% of their mean size), and 0.04 eV at worst."], "outcome": "The top is a saddle that was converged on DFT's forces, with a negative curvature along its mode. DFT relaxations from its two sides gave the structures before and after it. Those could stop at 0.05 eV/Å, so either may be a shelf and no true minimum.", "top_above_the_reactants_eV": {"covered": {"rev-vdW-DF2": 1.31, "r²SCAN+rVV10": 1.49, "optB88-vdW": 1.17, "RPBE": 0.95, "range": "0.54 eV, 44% of their mean size (0.32 eV without RPBE)"}, "clean": {"rev-vdW-DF2": 0.67, "r²SCAN+rVV10": 0.69, "optB88-vdW": 0.6, "RPBE": 0.7}}, "top_above_the_free_molecule_eV": {"covered": {"rev-vdW-DF2": -2.3, "r²SCAN+rVV10": -2.44, "optB88-vdW": -2.14, "RPBE": -0.62, "range": "1.82 eV, 97% of their mean size (0.30 eV without RPBE)", "signs": "agree"}, "clean": {"rev-vdW-DF2": -3.2, "r²SCAN+rVV10": -3.55, "optB88-vdW": -2.88, "RPBE": -1.65}}, "top_above_the_products_eV": {"covered": {"rev-vdW-DF2": 0.8, "r²SCAN+rVV10": 0.95, "optB88-vdW": 0.68, "RPBE": 0.56, "range": "0.39 eV, 52% of their mean size (0.27 eV without RPBE)"}, "clean": {"rev-vdW-DF2": 0.32, "r²SCAN+rVV10": 0.37, "optB88-vdW": 0.11, "RPBE": 0.31}}, "reaction_energy_eV": {"covered": {"rev-vdW-DF2": 0.51, "r²SCAN+rVV10": 0.54, "optB88-vdW": 0.48, "RPBE": 0.39, "range": "0.15 eV, 31% of their mean size (0.06 eV without RPBE)", "signs": "agree"}}, "rise_of_the_top_from_the_clean_face_eV": {"rev-vdW-DF2": 0.9, "r²SCAN+rVV10": 1.11, "optB88-vdW": 0.74, "RPBE": 1.03, "range": "0.37 eV, 39% of their mean size (0.37 eV without RPBE)", "signs": "agree"}, "entrance": "PET-MAD pressed the molecule through the layer onto the slab and lifted it off in several ways, and DFT relaxed only the highest point of the lowest one or two, with the height of its centre held and springs that keep its bonds from stretching far, which can raise it. A point whose layer then moved by over 0.8 Å is passed over, so the easiest way in may be lower. It lay 4.1 Å from the slab, and at -0.31 eV against the free molecule in rev-vdW-DF2. So no clear barrier over the gas was seen, but the potential may hide one further in. The layer moved by up to 0.6 Å in that relaxation, so a point further in may lie higher.", "rates": {"about": "By transition-state theory, at kT/h over the highest in free energy of the top and the two sides, with no tunnelling, diffusion or count of equivalent paths. Where two fragments meet, a constant is per site, and is to be multiplied by both coverages. The adsorbate's atoms vibrate harmonically on a rigid slab, with imaginary modes and those under 50 cm⁻¹ raised to that, which understates the entropy of what is loosely bound. They leave out the layer's own vibrations and the entropy of its arrangements.", "°C": [200, 300, 400], "forward": {"rev-vdW-DF2_zero_point_change_to_the_top_eV": -0.13, "rev-vdW-DF2_prefactor_over_the_top_at_300_°C_per_s": "2.5e+14", "log10_rate_constant_per_s": {"rev-vdW-DF2": [1.8, 4.1, 5.7], "r²SCAN+rVV10": [-0.2, 2.5, 4.4], "optB88-vdW": [3.2, 5.3, 6.8], "RPBE": [5.5, 7.2, 8.4], "range": [5.7, 4.7, 4.0], "range_without_RPBE": [3.4, 2.8, 2.4]}}, "backward": {"rev-vdW-DF2_zero_point_change_to_the_top_eV": 0.01, "rev-vdW-DF2_prefactor_over_the_top_at_300_°C_per_s": "1.0e+14", "log10_rate_constant_per_s": {"rev-vdW-DF2": [5.3, 6.8, 7.9], "r²SCAN+rVV10": [3.6, 5.5, 6.8], "optB88-vdW": [6.5, 7.9, 8.8], "RPBE": [7.8, 8.9, 9.7], "range": [4.2, 3.4, 2.9], "range_without_RPBE": [2.9, 2.4, 2.0]}}, "from_the_gas": {"about": "Of an ideal gas that is trapped at every collision, and then either leaves or takes this step, on 15 sites a nm². It assumes a free way to where the path begins, which may be a ready hole in the layer, so the real chance may be orders of magnitude lower.", "collisions_per_site_and_s_at_10_Pa": [8400.0, 7600.0, 7000.0], "log10_chance_per_collision_if_the_way_in_is_free": {"rev-vdW-DF2": [0.0, 0.0, 0.0], "r²SCAN+rVV10": [0.0, 0.0, 0.0], "optB88-vdW": [0.0, 0.0, 0.0], "RPBE": [0.0, -0.4, -0.9], "range": [0.0, 0.4, 0.9], "range_without_RPBE": [0.0, 0.0, 0.0]}}}, "in_rev-vdW-DF2": {"apart": {"Si3H8*": "Si to 2 Ru (×3); H to 1 Ru (×2)", "H*": "H to 1 Ru", "SiH3SiHSiH3*": "Si to 2 Ru and 1 Si (×3); H to 1 Ru (×3)"}, "along_the_path": {"before": {"eV_against_the_top_on_the_structures_mesh": -0.28, "parting_Si5–H6_Å": 1.79, "bonded": "Si to 2 Ru and 1 Si; H to 1 Ru (×2); Si to 2 Ru"}, "top": {"eV_against_the_top_on_the_structures_mesh": 0.0, "parting_Si5–H6_Å": 3.21, "bonded": "Si to 2 Ru and 1 Si; H to 1 Ru (×2); Si to 2 Ru"}, "after": {"eV_against_the_top_on_the_structures_mesh": -0.32, "parting_Si5–H6_Å": 4.14, "bonded": "Si to 2 Ru and 1 Si; H to 1 Ru (×2); Si to 2 Ru"}}, "at_the_top": {"bonds_to_the_slab_Å": {"Si5–Ru(s)": [2.42, 2.47], "Si5–Si(s)": [2.81], "H6–Ru(s)": [1.72], "Si8–Ru(s)": [2.36, 2.63], "H9–Ru(s)": [1.72]}, "own_bonds_Å": {"Si1–H2": 1.5, "Si1–H3": 1.5, "Si1–H4": 1.49, "Si1–Si5": 2.38, "Si5–H7": 1.51, "Si5–Si8": 2.86, "Si8–H9": 1.69, "Si8–H10": 1.5, "Si8–H11": 1.5}, "bader_charge_e": 0.13, "bader_charges_e": {"Si1": 1.91, "Si5": 0.88, "Si8": 1.87}, "work_function_eV": {"the_layer_alone": 4.26, "with_it": 4.42}, "wavenumbers_cm-1": "484i 40 89 117 120 159 181 231 249 301 328 440 478 485 504 533 584 658 718 774 857 908 917 946 1223 1472 1588 2070 2073 2081 2110 2133 2161", "to_the_nearest_spectators_Å": ["H7–H(l) 1.89", "Si1–H(l) 2.77"], "structure_Å": "Si1 0.00 0.00 3.75; H2 0.66 1.34 3.87; H3 0.56 -0.89 4.81; H4 -1.45 0.19 4.02; Si5 0.65 -0.96 1.68; H6 2.22 1.73 0.90; H7 1.74 -1.78 2.33; Si8 -1.16 -3.17 1.76; H9 -2.09 -4.54 1.42; H10 -2.18 -2.57 2.69; H11 -0.22 -3.90 2.69; Si(s) 2.20 -2.04 -0.41; Ru(s) 1.28 0.24 -0.32; Ru(s) -0.47 -2.08 -0.21; Ru(s) 2.90 2.60 -0.42; Ru(s) -2.05 -4.54 -0.30; H(l) 2.09 -3.63 2.21; H(l) -1.22 1.95 2.20"}}, "doubts": ["Some of these results are doubtful; see the notes after them."], "notes_on_the_results": {"doubts": ["On PET-MAD 20 of 56 starts of Si3H8* broke up, so it may split where it reaches the slab, as most of those starts put it in a ready hole in the layer. Its state is only the lowest that stayed whole.", "On PET-MAD 82 of 112 starts of Si3H8* on the clean face broke up, so it may split as it lands. Its state is only the lowest that stayed whole.", "SiH3SiHSiH3*, with the layer, moves an atom of the slab by about 0.78 Å, so it doesn't simply lie on the face as that was cut.", "SiH3SiHSiH3* is 0.21 eV higher in rev-vdW-DF2 in the lowest pose found with no bond past the usual limit.", "In rev-vdW-DF2 1 of 6 starts of SiH3SiHSiH3* on the clean face didn't stay as they were. The lowest of those became SiH3SiHSiH2* + H*, 0.81 eV above the given state, which may be short-lived.", "The clean face's top moves an atom of the slab by 0.78 Å, so it doesn't simply lie on the face as that was cut."]}, "run_times": ["a search for a fragment's layers with the learned potential PET-MAD (124 atoms): 1,858 s on 16 vCPUs (AMD EPYC).", "anneals by molecular dynamics, and relaxations with a learned potential, and not DFT (84 atoms): 142 s on one shared H100.", "relaxations with a learned potential, and not DFT (84 atoms): 1 s on one shared H100.", "rev-vdW-DF2 relaxation of a slab in our DFT code, 5 runs (84 atoms): 88 to 119 s each on 16 vCPUs (AMD EPYC, Intel Xeon).", "rev-vdW-DF2 single point on a slab in our DFT code, with a search for lower electronic states, 3 runs (84 to 95 atoms): 30 to 592 s each on 16 vCPUs (AMD EPYC, Intel Xeon).", "a search for a fragment's poses with the learned potential PET-MAD (75 atoms): 944 s on 16 vCPUs (AMD EPYC).", "a search for a step's saddles with the learned potential PET-MAD, 4 runs (75 to 95 atoms): 562 to 1,293 s each on 16 vCPUs (AMD EPYC).", "a search for a fragment's poses among spectators with the learned potential PET-MAD (95 atoms): 810 s on 16 vCPUs (AMD EPYC).", "rev-vdW-DF2 search for a saddle and its ends in our DFT code, with the learned potential PET-MAD choosing the steps, 3 runs (95 atoms): 918 to 1,497 s each on 16 vCPUs (AMD EPYC, Intel Xeon).", "r²SCAN+rVV10 single point on a slab in our DFT code, with a search for lower electronic states, 2 runs (84 to 95 atoms): 108 to 154 s each on 16 vCPUs (AMD EPYC).", "optB88-vdW single point on a slab in our DFT code, with a search for lower electronic states, 2 runs (84 to 95 atoms): 45 to 78 s each on 16 vCPUs (AMD EPYC, Intel Xeon).", "RPBE single point on a slab in our DFT code, with a search for lower electronic states, 2 runs (84 to 95 atoms): 41 to 94 s each on 16 vCPUs (AMD EPYC, Intel Xeon).", "rev-vdW-DF2 force constants of an adsorbate by finite differences in our DFT code, 2 runs (95 atoms): 420 to 620 s each on 16 vCPUs (AMD EPYC, Intel Xeon)."]}